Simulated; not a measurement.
{"formula": "CrCo3", "space_group": "Pmmn", "property": "optical response and colour of a metal", "method": {"name": "r²SCAN", "program": "dft", "known_error": "In our tests on 21 metals, its reflectance near 633 nm missed the measured one by 4 percentage points in the median, but by 19 to 28 in copper, TiN and AuAl₂, and in an earlier test by 38 in VN."}, "notes": ["The spectrum is that of independent particles, without local fields or spin–orbit coupling. The free electrons' damping isn't calculated, but taken as 0.1 eV. The transitions between bands are smeared by 0.1 eV, and their lifetimes, which would smooth peaks and dips, are left out.", "A reflectance is a flat surface's at normal incidence, and the colour is that of its mirror reflection in daylight. They and ε are means over polarisations. The film is free-standing and has that mean ε, and the sunlight is AM1.5G. The sphere is far smaller than the wavelength, and a value for a range is a mean over photon energy.", "These are the figures of the magnetic order that is given, and can change much with that order. The plasma energy and colour can be far off if the moments are false.", "The lowest plasmon is taken as the first energy at which ε₁ rises through zero with an ε₂ under 2, or under 5 if that zero is sharp. The strongest peak of energy loss can lie far higher. Over 8 eV ε₁ often grazes zero, so the plasmon can be many eV wide, and another zero could have counted. Its energy hasn't been tested against measurement.", "The remaining notes are on the crystal's structure and ground state.", "r²SCAN puts the magnetic metals Cr, Fe and Co too low in energy beside many of their compounds, so one that has been made can seem unstable, most of all where that element is among its competing phases.", "r²SCAN can give a metal moments that are too large, or that the real one lacks, and can choose the wrong order."], "caution": "The crystal's structure or ground state is in some doubt; see the notes after the results.", "structure": {"origin_choice": 2, "cell": {"a": 4.038, "b": 5.003, "c": 4.392}, "sites": [["Cr", "2a", 0.25, 0.25, 0.1604], ["Co", "2b", 0.25, 0.75, 0.1795], ["Co", "4e", 0.25, 0.0015, 0.6609]], "relaxed_in": "r²SCAN", "starting_structure": "a calculated one from the Alexandria database"}, "values": {"unscreened_plasma_energy_of_free_electrons_eV": 4.2, "least_unscreened_plasma_energy_over_polarisations_eV": 3.66, "polarisation_of_plasmon_and_onset": "along a", "lowest_plasmon_eV": 12.33, "interband_onset_eV": null, "reflectance_percent": {"450 nm": 66, "550 nm": 68, "633 nm": 66, "650 nm": 65}, "permittivity_at_633_nm": {"ε1": -3.6, "ε2": 42}, "interband_ε2": {"0.5 eV": 82, "0.75 eV": 40, "1 eV": 38, "1.25 eV": 54, "1.5 eV": 52, "2 eV": 41, "3 eV": 18, "5 eV": 6.1}, "plasmonic_quality_−ε1/ε2_at_633_nm": 0.09, "colour_CIELAB": {"L*": 86, "a*": -1, "b*": 1, "C*": 1}, "sunlight_absorbed_by_an_opaque_piece_percent": 34, "daylight_through_a_10_nm_film_percent": 11, "width_of_hyperbolic_range_eV": 0.0, "absorption_of_a_small_sphere_in_water_um2_per_um3": {"400 to 700 nm": 9.5, "700 to 1350 nm": 2.8}, "mean_interband_ε2_from_800_to_2500_nm": 49}, "ground_state": {"method": "r²SCAN", "program": "dft", "energy_above_hull_meV_per_atom": 157, "magnetic_order": "ferrimagnetic"}, "notes_on_the_results": {"notes": ["The free electrons' plasma energy is 4.20 eV (4.7 along a, 4.2 along b and 3.7 along c). The plasmon is given for light polarised along a, where the crystal conducts best. That polarisation's ε₁ first rises through zero at 1.19 eV, but with an ε₂ of 43 that is too damped to count as a plasmon. The lowest zero that is sharp, or has little loss, is the plasmon at 12.33 eV.", "Up to 8 eV, the mean ε₂ of the transitions between bands has local peaks of 57 at 1.4 eV and 5.7 at 6.8 eV. For light polarised along a, the ε₂ of the transitions between bands is already over 1 at 0.3 eV, the lowest energy that is looked at, so no onset is given. A clear window, in which it stays under 1 just above the plasmon, is looked for only where the plasmon lies under 5 eV.", "At 633 nm, depending on the polarisation, it reflects 63% along a, 68% along b and 67% along c, a contrast of 5 points.", "The absorption of a small sphere of it in water has no strong, clear peak between 0.5 and 5 eV, but rises to 74 μm² per μm³ by 5 eV. The sphere's plasmon needs ε₁ near −3.5 and a small ε₂.", "From 1.33 eV to 1.95 eV, ε₁ is negative for one polarisation and positive for another, and that is the widest of several such stretches. But to count as hyperbolic it has to be larger in size than ε₂ in both, and no such range is 0.05 eV wide. Within that stretch it comes nearest at 1.44 eV, where ε is −7.1 + 49i along a, 7.9 + 64i along b and 8.0 + 57i along c.", "The remaining notes are on the crystal's structure and ground state.", "Another structure of this formula, one from the Materials Project in space group P6_3/mmc, lies 17 meV per atom below the crystal."]}, "run_times": {"this_property": ["r²SCAN single point with independent-particle optics (8 atoms, 1,008 k-points, 504-point k-mesh for the optics, 140 bands, k·p interpolation between the k-points, spin-polarised): 79 s on 16 vCPUs (AMD EPYC)."]}}